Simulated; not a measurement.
{"formula": "CaZrO3", "space_group": "Pm-3m", "property": "relaxed structure and ground state", "method": {"name": "r²SCAN+D4", "program": "dft", "in_general": "The crystal is relaxed with density functional theory in a plane-wave PAW code, using r²SCAN+D4, with spin. That is r²SCAN, a meta-GGA functional, with the D4 correction for dispersion forces. DFT starts from a learned potential's guess (PET-MAD or PET-OMat) where that lies near the starting structure, and from the starting structure too where the guess goes far. A few collinear magnetic orders are tried wherever a moment survives, and the relaxation keeps the starting symmetry unless such an order lowers it. All this is at 0 K, for perfectly ordered crystals, without zero-point energy, spin–orbit coupling or a Hubbard U. D4 adds an attraction between pairs of atoms, whose strength goes by their elements, their numbers of neighbours and their estimated charges, and a term for triples. For many elements the pairs' strength can change abruptly with the number of neighbours, which put steps of up to 40 meV per atom in the energies of their measured crystals as we scaled the cells. Such steps turned up with Be, Na, Mg, K, Ca, Cr, Mn, Fe, Co, Ni, Rb, Sr, Tc, Ru, Pd, In, Sn, Cs, Ba, Eu, Re, Os, Tl and Pb, though seldom with some of them. Smaller ones, of up to about 7 meV per atom, also turned up with some of the other elements, most often Mo and W."}, "notes": ["The dispersion term of r²SCAN+D4 can change abruptly with an atom's number of neighbours. As we scaled measured crystals' cells, this put steps of up to 25 meV per atom in the energies of some with Ca. We didn't check this crystal or its elements' references for such a step. One could make its cell and energy wrong."], "structure": {"cell": {"a": 4.105}, "sites": [["Ca", "1a", 0, 0, 0], ["Zr", "1b", 0.5, 0.5, 0.5], ["O", "3c", 0, 0.5, 0.5]], "relaxed_in": "r²SCAN+D4", "starting_structure": "a calculated one from the Materials Project", "before_relaxation": {"space_group": "Pm-3m", "cell": {"a": 4.137}, "sites": [["Ca", "1a", 0, 0, 0], ["Zr", "1b", 0.5, 0.5, 0.5], ["O", "3c", 0, 0.5, 0.5]]}}, "values": {"volume_Å3_per_atom": 13.84, "density_g_per_cm3": 4.3, "formation_energy_eV_per_atom": -3.436, "band_gap_eV": 3.91, "least_direct_gap_eV": 4.23, "magnetic_order": "none"}, "notes_on_the_results": {"notes": ["Relaxed CaZrO₃: space group Pm-3m, 5 atoms in the primitive cell, 13.84 Å³ per atom, 4.30 g/cm³", "Neighbours: Ca has 12 O at 2.90 Å [CaO₁₂ cuboctahedron]. Zr has 6 O at 2.05 Å [ZrO₆ octahedron]. O has 2 Zr at 2.05 Å (180° apart) and 4 Ca at 2.90 Å. The shortest Ca–Zr distance is 3.56 Å.", "Formation energy: −3.436 eV per atom, from fcc Ca (space group Fm-3m), ω-Zr (space group P6/mmm; r²SCAN+D4 puts this form 13 meV per atom lower than hcp Zr) and O₂ molecules.", "Magnetism: no moments survive from a start with parallel spins.", "Band gap (r²SCAN+D4): 3.91 eV, indirect, from R to Γ. The least direct gap is 4.23 eV, at Γ."], "on_the_method": {"caveats": ["At room temperature the crystal is orthorhombic, so a measurement may be of that form and not of this one."]}}, "run_times": {"this_calculation": ["The learned potential PET-MAD, first guess at the structure, which DFT may not use (5 atoms): 21 s on 4 vCPUs (AMD EPYC).", "r²SCAN+D4 single point, 2 runs (5 atoms): 8 s (128 k-points, spin-polarised) and 9 s (9×9×9 k-mesh) on 4 vCPUs (Intel Xeon).", "r²SCAN+D4 relaxation (5 atoms, 128 k-points, 4 steps): 12 s on 4 vCPUs (Intel Xeon).", "r²SCAN+D4 single point with band energies, 2 runs (5 atoms, 128 k-points): 5 s (bands at 4 k-points) and 10 s (bands at 49 k-points) on 4 vCPUs (Intel Xeon).", "Together these used 4.3 vCPU-minutes."]}}